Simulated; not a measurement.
{"formula": "C21H13ClO", "space_group": "P-1", "property": "refractive index and optical absorption", "method": {"name": "r²SCAN+rVV10 by independent particles, moved to HSE06's gap, without excitons, local fields, phonons or spin–orbit coupling", "program": "dft", "known_error": "In our tests on three crystals of molecules or rare-gas atoms the refractive index was 6 to 9% too high, partly because their relaxed cells are denser than the measured ones."}, "notes": ["Local fields, which are strong in a molecule or a molecular ion, would lower the index most along its bonds, and can halve the birefringence, though they hardly changed a carbonate's.", "The onsets rest on HSE06's gap, which is too narrow in such crystals, and leave out excitons, which lower a real edge and so take back much of that error, or reverse it. In our two tests, that gap lay 0.3 and 0.4 eV above the measured edge of absorption.", "Coordinates of k are in the reciprocal axes of the conventional cell.", "The remaining notes are on the crystal's structure and ground state.", "In a crystal of molecules, the gap in r²SCAN+rVV10 was typically 35 to 45% narrower than by G₀W₀ in our tests."], "structure": {"cell": {"a": 7.567, "b": 8.135, "c": 12.612, "alpha": 81.06, "beta": 81.79, "gamma": 69.58}, "sites": [["C", "2i", 0.0514, 0.2266, 0.4604], ["C", "2i", 0.096, 0.7031, 0.3216], ["C", "2i", 0.0913, 0.1646, 0.6573], ["C", "2i", 0.1143, 0.1903, 0.3539], ["C", "2i", 0.1172, 0.6182, 0.5205], ["C", "2i", 0.1453, 0.1144, 0.5468], ["C", "2i", 0.1885, 0.6864, 0.2172], ["C", "2i", 0.1952, 0.5972, 0.4078], ["C", "2i", 0.1957, 0.3207, 0.8484], ["C", "2i", 0.2082, 0.3686, 0.9472], ["C", "2i", 0.2168, 0.1457, 0.8372], ["C", "2i", 0.2174, 0.0911, 0.7321], ["C", "2i", 0.2433, 0.2435, 0.0374], ["C", "2i", 0.2526, 0.0232, 0.9293], ["C", "2i", 0.2662, 0.0418, 0.332], ["C", "2i", 0.2662, 0.0693, 0.0284], ["C", "2i", 0.2953, 0.9614, 0.5224], ["C", "2i", 0.3692, 0.5672, 0.1993], ["C", "2i", 0.355, 0.9251, 0.4171], ["C", "2i", 0.377, 0.4762, 0.3888], ["C", "2i", 0.4647, 0.4604, 0.2854], ["H", "2i", 0.0392, 0.2818, 0.29], ["H", "2i", 0.1202, 0.7703, 0.1491], ["H", "2i", 0.1723, 0.4162, 0.7771], ["H", "2i", 0.1895, 0.5047, 0.9544], ["H", "2i", 0.2545, 0.2816, 0.1142], ["H", "2i", 0.2951, -0.0319, 0.0965], ["H", "2i", 0.3159, 0.0133, 0.2498], ["H", "2i", 0.344, -0.017, 0.7105], ["H", "2i", 0.3673, 0.8686, 0.5865], ["H", "2i", 0.4376, 0.5607, 0.1177], ["H", "2i", 0.4481, 0.4002, 0.4581], ["H", "2i", 0.392, 0.6296, 0.7284], ["H", "2i", 0.4722, 0.806, 0.4005], ["O", "2i", 0.196, 0.5153, 0.5955], ["Cl", "2i", 0.2764, 0.805, 0.9203]], "relaxed_in": "r²SCAN+rVV10", "starting_structure": "a measured one from the Crystallography Open Database"}, "values": {"refractive_index_at_long_wavelengths": 1.97, "electronic_permittivity": 3.89, "refractive_index_at_589_nm": 2.15, "refractive_index_at_589_nm_by_polarisation": {"at 34° from a": 1.71, "at 52° from b": 2.13, "at 30° from c": 2.53}, "birefringence_at_long_wavelengths": 0.549, "birefringence_at_589_nm": 0.828, "abbe_number": null, "onset_of_direct_absorption_at_1_per_μm_eV": 2.63, "onset_above_band_gap_eV": 0.01, "onset_of_direct_absorption_at_10_per_μm_eV": 2.66, "direct_absorption_at_589_nm_per_μm": 0, "efficiency_of_an_ideal_solar_cell_0.5_μm_thick_by_direct_absorption_percent": 10.1}, "ground_state": {"method": "r²SCAN+rVV10", "program": "dft", "energy_above_hull_meV_per_atom": 206, "magnetic_order": "none"}, "notes_on_the_results": {"notes": ["Every transition is moved up by 0.61 eV, which makes the least direct gap 2.63 eV, as in HSE06. That is also its band gap, to within 0.02 eV.", "The transition across r²SCAN+rVV10's least direct gap, at the zone-boundary point k = (0, 0, 0.5), is allowed: its Kane energy 2|p|²/m is 1.13 eV, as a mean over polarisations.", "Some polarisation reaches 1 per μm at 2.63 eV, and at 3.26 eV all of them do, a spread of 0.63 eV. The first polarisation lies at 36° from c and the last at 36° from a, 88° apart.", "Up to 10 eV, the mean ε₂, smoothed by 0.1 eV, has peaks of 2.9 at 2.9 eV, 4.1 at 4.7 eV, 1.3 at 8.0 eV and 1.4 at 9.3 eV.", "The mean index rises by 0.3449 from 656 to 486 nm, for an Abbe number of 3.3, which doesn't count, since the crystal absorbs at or near those wavelengths.", "Sunlight (AM1.5G) offers 4.8 mA/cm² above the band gap of 2.62 eV, of which a film 500 nm thick on a mirror, with no reflection at its front, absorbs 4.7. With only the radiative loss of a perfect absorber with that gap, a film's efficiency would be 10.1%.", "The remaining notes are on the crystal's structure and ground state.", "Its volume ends 7% smaller than in the measured structure from which it began. The calculation leaves out thermal and zero-point expansion."]}, "run_times": {"this_property": ["HSE06 single point with band energies (72 atoms, 12 k-points, bands at 6 k-points): 30 s on 32 vCPUs (Intel Xeon).", "r²SCAN+rVV10 single point with independent-particle optics (72 atoms, 24 k-points, 12-point k-mesh for the optics, 283 bands, k·p interpolation between the k-points): 81 s on 16 vCPUs (Intel Xeon).", "r²SCAN+rVV10 single point with independent-particle optics (72 atoms, 24 k-points, 1 k-point for the optics, 93 empty bands): 57 s on 16 vCPUs (Intel Xeon).", "Together these used 53 vCPU-minutes."]}}